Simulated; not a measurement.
{"film": "amorphous In–Sn–Zn oxide (In:Sn:Zn = 3:1:2)", "defect": "an oxygen vacancy", "series": "Oxygen vacancies in amorphous In–Sn–Zn oxide (In:Sn:Zn = 3:1:2), from site to site", "method": "Plane-wave PAW DFT in our DFT code, at the one k-point (¼, ¼, ¼) and at the film's own fixed lattice. r²SCAN found the structures, with the middle of a smooth cutoff at 330 eV in the searches and then at 540 eV. HSE06, DD-PBE0 and HISS are single points at those structures, at 510 eV. DD-PBE0 has 1/ε∞ = 0.251 of exact exchange, by the film's calculated ε∞, and HISS is a double range-separated hybrid. An even number of electrons was relaxed without spin, and then tested for a lower magnetic state in r²SCAN, but in the hybrids only at saddles with a narrow gap. \"HSE06, relaxed\" is no single point, but has each structure converged again in HSE06. At each charge DFT relaxed starting structures about the site, and for a full shell that stayed there a learned potential proposed more. The lowest form at the site was taken, which needn't be the lowest in the cell. Where hops were searched, it then settled, step by step, into any lower minimum that it reaches with its electrons kept, either over less than 0.2 eV or, if that minimum is no hop away, by a way no higher than its lowest hop. Values are for the settled form unless they say otherwise. A vacancy lies at that O site of the perfect film which is left over when all O are matched to those by the least movement, so it can move while trapped electrons stay on some of the same metals. An ionised one often settles at another site, and its main level then includes that move. Annealing, which wasn't done, would let an ionised one find lower sites and the glass close up further about it, and so raise its levels. Where no other start held two electrons, some moved metals or an O by 1 to 3 Å to make room for them, and how fast such a form arises is unknown. A formation energy has the Fermi level at the conduction edge, counts O from ½O₂ and H from ½H₂ at rest, and has Kumagai and Oba's correction for a charge's images. A level (q/q′) is the Fermi level at which those charges tie. Levels are counted from the same method's conduction edge in the perfect cell, with its atoms at rest, so a negative one is in the gap and a positive one in the band. That edge is at Γ, from a 2×2×2 mesh. Electrons that spread over more than a quarter of the atoms are the band's, and give no value. Atoms' shares and charges, lengths and harmonic wavenumbers are r²SCAN's. A free energy adds the ideal gas and three modes for each atom that comes or goes, and no other change in the film's vibrations or edges. To see whether the glass itself had relaxed, each full shell's form was undone, with any missing O put back in the best of up to 25 holes. A form one hop away wasn't, and may include such a gain. It's the end of one of the lowest few hops, and others may end lower. A metal counts as bonded to O and to H within 2.65 and 2.45 Å for In, 2.6 and 2.35 Å for Sn and 2.5 and 2.25 Å for Zn. A bond to O is broken or made if it passes that by 0.15 Å on both sides. Coordinates are in Å from the O, the vacant site, the H or the middle of two H.", "film's_making": "The film is modelled by 6 cubic and periodic cells of 145 atoms, with no surface and no hydrogen of their own. They're fully oxidised (In at +3, Sn at +4, Zn at +2), so no cation dopes them, and they have no carriers. A learned potential cooled each from a melt, at 30 K/ps from 1,900 to 700 K, at no pressure. Its cations began mixed at random, and cells so small can't show whether they would separate. r²SCAN relaxed the cells to zero pressure, though a cube keeps a shear stress, mostly of 1 to 2 GPa, and aged them: it put a vacancy (neutral, and +2) or a proton at each O, or a hydride beside each metal atom, relaxed, undid that and relaxed again, and kept forms that were over 0.04 eV lower with no O–O or metal–metal bond. A wider search can still find lower ones. A sputtered or ALD film isn't made so, and its structure may differ.", "known_errors": "A random sample of defects was repeated, across some tens of amorphous oxides of In or Sn with various other cations. At the same structures, 34 r²SCAN levels differed in VASP by 0.03 eV, and 70 formation energies by 0.05 (root mean squares; 2 and 4% of the gap). From each method's conduction edge, 136 levels lay on average 0.53 eV higher in r²SCAN than in the RPA with G₀W₀'s edge, and 0.38 higher in HSE06 (20 and 14% of G₀W₀'s gap). DD-PBE0's and HISS's differed from the RPA's by 2 and 4% of it (root mean squares), though their gaps are 19 and 23% wider. None of those was a one-electron level, or that of a hydroxyl's own search. The following tests are of the same methods in amorphous In–Ga–Zn oxides, and not in this film. At 34 sites r²SCAN's search was repeated with twice the effort and another seed. Of their 60 forms, 49 kept their energy within 0.05 eV. Seven came out lower, by up to 0.4 eV (about 30% of r²SCAN's gap), and four higher, by up to 0.75. Forms in five compositions were relaxed again in cells eight times as large, in r²SCAN at the lower cutoff and with no new search. Some bare vacancies then gave their electrons to the band, and fell by 0.4 to 1.5 eV (30% of r²SCAN's gap or more), so the small cell can hold forms that a film wouldn't. They were all three neutral ones whose filled level lay within 0.3 eV of the conduction edge, three of 13 from there to 0.7, and seven of nine at +1 within 0.6, but none of 13 deeper forms. With electrons kept at the defect, 39 levels moved by 0.05 eV (root mean square; 4% of that gap), and 81 formation energies by 0.06, but 20 others, in which more than five atoms move over 0.5 Å, by 0.18 (15%). Where the ionised vacancy barely stays at its site, how far it settles depends on the search. ", "lab_check": "Nothing that this method gives for defects in this film has been checked against measurements. Against six measured amorphous oxides with Sn or Mg, HSE06's gaps were on average 31% too narrow, and HISS's and DD-PBE0's 12 and 15% off (root mean squares). What follows is of the same method in oxides of In, Ga and Zn alone. We found no measured thermodynamic level or formation energy of this defect in an amorphous film, so those and their trends with composition are unchecked. In crystalline ZnO, each method makes the vacancy deep, with no stable +1 charge, as is observed. Its filled level's depth there was 32% (1.0 eV) less than its absorption peak's energy in HSE06, which misses our bar of 0.8 eV, and 9 to 11% less in DD-PBE0 and HISS. With no bar set, 53 neutral vacancies' filled levels in amorphous InGaZnO₄ were compared with the mean optical depths of states in two sorts of transistor, which were put down to vacancies only by comparison with DFT. On average HSE06's were 17 and 31% too shallow, DD-PBE0's 36 and 13% too deep, and HISS's within 15%. HSE06's gap of amorphous InGaZnO₄ is 21% under measured ones, and DD-PBE0's and HISS's are 8 to 9% over.", "cell": {"atoms": "In30 Sn10 Zn20 O85", "side_Å": 12.31, "film's_density_g/cm³": 6.55}, "site": "cell 6, site 115 (In2SnZn), an O that was chosen at random, apart from its cell's others", "that_O_in_the_perfect_film": {"its_metals_(and_how_many_O_each_has)": "Sn at 2.00 Å (6 O), Zn at 2.06 Å (5 O), In at 2.08 Å (6 O), In at 2.35 Å (5 O)", "Bader_charge_e": -1.31, "electron's_potential_energy_over_the_mean_at_O_eV": 0.04, "atoms_within_3.5_Å_xyz": "O 0.00 0.00 0.00; Sn 0.89 -1.41 1.11; Zn 1.46 1.31 -0.63; In -1.36 0.23 -1.55; In -0.64 1.31 1.84; O -2.13 1.45 0.27; O 2.46 -0.14 0.94; O 1.02 2.29 1.04; O -0.02 1.87 -2.12; O 1.28 -2.48 -0.60; O 0.11 -0.44 2.87; O -0.72 -2.61 1.50; O -1.63 -2.06 -1.65; O -0.20 -0.65 -3.29"}, "cell's_gap_eV": {"r²SCAN": 0.92, "HSE06": 1.98, "DD-PBE0": 2.68, "HISS": 2.88, "HSE06, relaxed": 2.06}, "calculated_static_permittivity_in_the_correction": 14.7, "charges": [{"charge": "+2", "starting_structures": "27, of which 2 went to another place or bonding", "film's_change": {"furthest_move": "O by 1.22 Å", "move_over_0.5_Å": "2 O", "bonds_broken": "1 In–O and 1 Sn–O"}, "atoms_within_3.5_Å_xyz": "O -1.58 0.39 0.46; Sn 0.82 -1.39 1.22; In -1.38 0.22 -1.64; O 2.24 -0.04 0.69; Zn 1.63 1.59 -0.69; In -0.70 1.37 2.07; O 0.88 2.21 1.01; O 1.09 -2.35 -0.55; O 0.08 1.79 -2.01; O 0.14 -0.43 2.93; O -0.81 -2.52 1.54; O -1.62 -2.02 -1.63; O -0.20 -0.63 -3.29", "formation_energy_eV": {"r²SCAN": 2.32, "HSE06": 2.48, "DD-PBE0": 3.11, "HISS": 3.63, "HSE06, relaxed": 2.57}, "of_which_the_images'_correction_in_r²SCAN_eV": 0.34, "a_lower_form_one_hop_away": {"hop": "the vacancy moves", "barrier_in_r²SCAN_eV": 0.67, "formation_energy_eV": {"r²SCAN": 2.21, "HSE06": 2.38, "DD-PBE0": 3.01, "HISS": 3.45, "HSE06, relaxed": 2.48}}}, {"charge": "+1", "starting_structures": "4, of which 4 gave electrons to the conduction band", "no_form": "r²SCAN found none here, and the hybrids weren't tried."}, {"charge": "0", "starting_structures": "34, of which 12 gave electrons to the conduction band", "trapped_electrons": {"of_the_highest_filled_level": "Sn with 5 O has 16% (and gains 0.68 e), In with 5 O has 10% (and gains 0.30 e)", "closest_of_those_metals": "Sn–In at 3.28 Å, against 3.85 in the perfect film"}, "film's_change": {"furthest_move": "O by 0.33 Å"}, "atoms_within_3.5_Å_xyz": "Sn 0.72 -1.23 0.90; In -1.19 0.11 -1.40; Zn 1.65 1.52 -0.67; O -2.00 1.29 0.31; O 2.37 0.01 0.66; In -0.75 1.39 2.05; O 0.90 2.20 1.04; O 0.12 1.81 -2.02; O 1.28 -2.42 -0.69; O 0.07 -0.38 2.90; O -0.74 -2.58 1.47; O -1.59 -2.12 -1.62; O -0.16 -0.67 -3.28", "trapped_electrons'_Kohn–Sham_level_eV": {"r²SCAN": -0.02, "HSE06": -0.4, "DD-PBE0": -1.03, "HISS": -0.74, "HSE06, relaxed": -0.72}, "formation_energy_eV": {"r²SCAN": 3.23, "HSE06": 3.15, "DD-PBE0": 3.18, "HISS": 3.81, "HSE06, relaxed": 3.13}}], "level_(+2/0)_from_the_conduction_edge_eV": {"r²SCAN": 0.45, "HSE06": 0.33, "DD-PBE0": 0.04, "HISS": 0.09, "HSE06, relaxed": 0.28}, "that_level_with_the_lower_forms_one_hop_away_eV": {"r²SCAN": 0.51, "HSE06": 0.38, "DD-PBE0": 0.09, "HISS": 0.18, "HSE06, relaxed": 0.33}, "stable_charge_at_the_conduction_edge,_before_any_hop": {"r²SCAN": "+2", "HSE06": "+2", "DD-PBE0": "+2", "HISS": "+2", "HSE06, relaxed": "+2"}, "those_methods_agree_on_it": true, "notes": ["At charge 0, in r²SCAN, the highest filled level lies over the conduction edge or within 0.3 eV of it, so in a larger cell the band may take its electrons.", "At charge 0, r²SCAN's search found a way under 0.2 eV high on which it gives electrons to the conduction band."], "note_on_the_runs": "A run of rough relaxations has up to four, with the time of all and the steps of the longest.", "run_times": ["rough r²SCAN relaxations of a search, in our DFT code, 23 runs (144 to 145 atoms): 54 to 596 s each on 4 vCPUs (AMD EPYC, Intel Xeon).", "relaxations with a learned potential, and not DFT, 2 runs (144 atoms): 6 to 8 s each on one shared H100.", "r²SCAN relaxation and single point, in our DFT code, 3 runs (144 to 145 atoms): 118 to 314 s each on 8 vCPUs (AMD EPYC, Intel Xeon).", "single points in HSE06, DD-PBE0, HISS, with the search for lower states, in our DFT code, 3 runs (144 to 145 atoms): 44 to 73 s each on one H100.", "HSE06 relaxation and single point, in our DFT code, 3 runs (144 to 145 atoms): 21 to 30 s each on one H100.", "the molecule O₂ in each method, in our DFT code (2 atoms): 559 s on 8 vCPUs (Intel Xeon).", "r²SCAN force constants by finite differences, in our DFT code (145 atoms): 363 s on 8 vCPUs (Intel Xeon).", "single points in r²SCAN, HSE06, DD-PBE0, HISS, with the search for lower states, in our DFT code (145 atoms): 105 s on one H100.", "single points in HSE06, with the search for lower states, in our DFT code (145 atoms): 34 s on one H100."]}